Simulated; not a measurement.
{"formula": "Ca3PBr3", "space_group": "P2_1/m", "property": "relaxed structure and formation energy", "method": {"name": "r²SCAN+rVV10", "program": "dft"}, "notes": ["A learned potential took the relaxation's first steps, and DFT finished it. No distortion of lower symmetry was looked for, except any that an order of spins or orbitals brings, so the crystal may be unstable against one.", "The hull is built from a list of measured and predicted phases of these elements, in the same method. Most of those were relaxed by a learned potential and then loosely by DFT, which in a few left the potential's cell as it was.", "A label such as Ca1 counts that element's sites, in the structure's order.", "The formation energy is relative to fcc Ca, black P (measured enthalpies usually start from red P or else from white P, which lies higher) and solid Br₂.", "The gap in r²SCAN+rVV10 is typically 20 to 30% too narrow, by our tests."], "values": {"formation_energy_eV_per_atom": -2.04, "energy_above_hull_meV_per_atom": 13, "cohesive_energy_eV_per_atom": 4.13, "band_gap_eV": 2.08, "gap_is_direct": true, "least_direct_gap_eV": 2.08, "density_g_per_cm3": 3.19, "volume_Å3_per_atom": 29.05, "magnetic_order": "none", "dimensions_of_bonding": 3, "is_polar": false, "nearest_neighbours_Å": {"Ca–P": 2.79, "Ca–Br": 2.88}, "neighbours": {"Ca1": "3 P (2 at 2.84 and 1 at 2.85 Å) and 3 Br (1 at 3.05 and 2 at 3.13 Å) [CaP₃Br₃ octahedron, angles 84 to 96°]", "Ca2": "1 P at 2.79 Å and 5 Br (2 at 2.88 and 3 at 2.98 Å) [CaPBr₅ octahedron, angles 83 to 93°]", "Ca3": "2 P at 2.80 Å and 4 Br (1 at 2.90, 1 at 3.03 and 2 at 3.08 Å) [CaP₂Br₄ octahedron, angles 84 to 97°]", "P": "6 Ca at 2.79 to 2.85 Å", "Br1": "4 Ca (3 at 2.98 and 1 at 3.05 Å)", "Br2": "5 Ca (1 at 3.03, 2 at 3.08 and 2 at 3.13 Å)", "Br3": "3 Ca (2 at 2.88 and 1 at 2.90 Å)"}, "shortest_distances_of_other_pairs_Å": {"Ca–Ca": 3.78}, "lowest_mixture_of_other_formulas": [{"formula": "Ca4PBr5", "space_group": "C2/m", "share_of_atoms": 0.714, "formation_energy_eV_per_atom": -2.124, "structure_is_from": "Alexandria"}, {"formula": "Ca2PBr", "space_group": "R-3m", "share_of_atoms": 0.286, "formation_energy_eV_per_atom": -1.808, "structure_is_by_analogy": true}], "energy_above_that_mixture_meV_per_atom": -7}, "structure": {"cell": {"a": 8.332, "b": 4.195, "c": 11.642, "beta": 92.39}, "sites": [["Ca", "2e", 0.0963, 0.25, 0.385], ["Ca", "2e", 0.1452, 0.25, 0.8699], ["Ca", "2e", 0.6427, 0.25, 0.3642], ["P", "2e", 0.1337, 0.25, 0.6298], ["Br", "2e", 0.1086, 0.25, 0.1238], ["Br", "2e", 0.6261, 0.25, 0.6241], ["Br", "2e", 0.6177, 0.25, 0.1151]], "relaxed_in": "r²SCAN+rVV10", "before_relaxation": {"source": "a calculated one from the Alexandria database", "space_group": "P2_1/m", "cell": {"a": 8.522, "b": 4.24, "c": 11.825, "beta": 91.86}, "sites": [["Ca", "2e", 0.0953, 0.25, 0.3859], ["Ca", "2e", 0.1408, 0.25, 0.8665], ["Ca", "2e", 0.6494, 0.25, 0.3666], ["P", "2e", 0.1305, 0.25, 0.6281], ["Br", "2e", 0.1057, 0.25, 0.1234], ["Br", "2e", 0.6235, 0.25, 0.6219], ["Br", "2e", 0.6268, 0.25, 0.1196]]}}, "notes_on_the_results": {"notes": ["Through its 3 P and 3 Br, Ca1 shares edges with 10 Ca, and corners with 6 Ca (Ca–P/Br–Ca 176 to 179°). Through its 1 P and 5 Br, Ca2 shares edges with 8 Ca, and corners with 2 Ca (Ca–P/Br–Ca 176°). Through its 2 P and 4 Br, Ca3 shares edges with 10 Ca, and corners with 4 Ca (Ca–P/Br–Ca 178 to 179°).", "The crystal lies 13 meV per atom above another structure of this formula, one built by analogy with a form of Ca₃PI₃, in space group I4_132. That structure has a formation energy of −2.053 eV per atom and 28.6 Å³ per atom, and is listed with 28 atoms in its primitive cell. On its own mesh of k-points, that structure's gap is 2.3 eV in r²SCAN+rVV10.", "No moments survive from a start with parallel spins.", "The band gap is direct, at Γ."], "on_the_method": {"known_error": "On compounds with a large volume per atom in our tests, it missed measured formation enthalpies by 0.06 eV per atom and volumes by 1.7% on average. Its competing phases and elements may have used any of our builds. Put on one zero, their energies agreed within 0.13 meV per atom in nine of ten, but about one magnetic run in fifty ended in another state."}}, "run_times": {"relaxation_and_ground_state": ["The learned potential PET-MAD, first guess at the structure, which DFT may not use (14 atoms): 8 s on 4 vCPUs (Intel Xeon).", "r²SCAN+rVV10 single point (14 atoms, 24 k-points, spin-polarised): 18 s on 4 vCPUs (Intel Xeon).", "r²SCAN+rVV10 single point (14 atoms, 120 k-points): 11 s on 16 vCPUs (Intel Xeon).", "r²SCAN+rVV10 relaxation (14 atoms, 24 k-points, 5 steps): 6 s on 16 vCPUs (AMD EPYC).", "r²SCAN+rVV10 single point with band energies (14 atoms, 24 k-points, bands at 64 k-points): 21 s on 16 vCPUs (Intel Xeon).", "r²SCAN+rVV10 single point with band energies (14 atoms, 24 k-points, bands at 12 k-points): 21 s on 4 vCPUs (Intel Xeon).", "Together these used 13 vCPU-minutes."]}}